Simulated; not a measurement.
{"formula": "Rb2WS4", "space_group": "Pnma", "property": "band gap under pressure", "method": {"name": "r²SCAN+rVV10, from cells of slightly less and more volume with the shape and atoms relaxed, at 0 K", "program": "dft", "known_error": "In our tests of r²SCAN on nine mostly stiff crystals without moments, the gap's dE/d ln V was on average 1.0 eV from the measured one and its dE/dP 7 meV per GPa, though a soft crystal's error per GPa can be many times that."}, "notes": ["The slopes leave out spin–orbit coupling, which can change them.", "The remaining notes are on the crystal's structure and ground state.", "The gap in r²SCAN+rVV10 is typically 20 to 30% too narrow, by our tests."], "structure": {"cell": {"a": 9.624, "b": 6.993, "c": 12.384}, "sites": [["Rb", "4c", 0.0412, 0.25, 0.1664], ["Rb", "4c", 0.3404, 0.25, 0.8908], ["W", "4c", 0.2517, 0.25, 0.5727], ["S", "4c", 0.213, 0.25, 0.3984], ["S", "4c", 0.4764, 0.25, 0.6075], ["S", "8d", 0.1549, 0.503, 0.6438]], "relaxed_in": "r²SCAN+rVV10", "starting_structure": "a measured one from the Crystallography Open Database"}, "values": {"gap_slope_with_pressure_meV_per_GPa": -59.5, "gap_slope_with_log_volume_eV": 1.12, "least_direct_gap_slope_with_log_volume_eV": 1.12, "hydrostatic_bulk_modulus_GPa": 18.8}, "ground_state": {"method": "r²SCAN+rVV10", "program": "dft", "energy_above_hull_meV_per_atom": 0, "band_gap_eV": 2.18, "band_gap_with_spin_orbit_eV": 2.17, "magnetic_order": "none"}, "notes_on_the_results": {"notes": ["With 2% less and more volume (steps of 0.02 in ln V), and the shape and atoms relaxed, the pressure changes by +0.40 and −0.35 GPa, which is a bulk modulus of 18.8 GPa. Each 1% of volume changes a by 0.32%, b by 0.32% and c by 0.35%.", "The r²SCAN+rVV10 gap changes by −23 meV when squeezed and by +22 meV when stretched, so dE/d ln V is 1.12 eV and dE/dP is −59.5 meV per GPa.", "The gap stays direct, so the least direct gap has nearly the same slope."]}, "run_times": {"this_property": ["r²SCAN+rVV10 relaxation in a fixed cell, 6 runs (28 atoms, 48 k-points): from 21 s (5 steps) to 63 s (3 steps) on 16 vCPUs, summing to 4.6 min.", "r²SCAN+rVV10 single point with band energies, 3 runs (28 atoms, 12 k-points): from 6 s to 18 s (both of those: bands at 19 k-points) on 16 vCPUs, summing to 31 s.", "Together these used 82 vCPU-minutes."]}}